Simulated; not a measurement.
{"formula": "CsSnAs", "space_group": "C2/m", "property": "Mössbauer parameters", "of": {"nucleus": "119Sn"}, "method": {"name": "r²SCAN+rVV10", "program": "dft", "known_error": "In our tests its isomer shifts missed 27 measured ones by 0.12 mm/s on average, and its splittings were typically a quarter off, and too large for tin(II)."}, "notes": ["The parameters are for atoms at rest. Velocities are for the γ ray of 23.87 keV. The splitting has the sign of eQVzz, for the excited level's tabulated quadrupole moment Q of −132 mb (Stone, IAEA, INDC(NDS)-0833, 2021).", "The isomer shift is against CaSnO₃ or SnO₂, from the density at the nucleus by a straight line that is fitted to the measured shifts of 27 sites. How well it ranks similar crystals hasn't been tested.", "Spin–orbit coupling is left out, which can move the gradients at and beside Sn. In our tests it moved some heavy elements' by next to nothing, and Bi's in Bi₂Se₃ by over half."], "caution": "The crystal's structure or ground state is in some doubt; see the notes after the results.", "values": {"sites": {"Sn": {"isomer_shift_mm_per_s": 2.6, "quadrupole_splitting_mm_per_s": -1.75, "Vzz_1e21_V_per_m2": 19.5, "asymmetry": 0.74, "Vzz_axis": "at 88° to its shortest bond (to As)"}}}, "structure": {"cell": {"a": 12.729, "b": 4.106, "c": 9.792, "beta": 127.4}, "sites": [["Cs", "4i", 0.0739, 0, 0.381], ["Sn", "4i", 0.3691, 0, 0.9831], ["As", "4i", 0.2784, 0, 0.2209]], "relaxed_in": "r²SCAN+rVV10", "starting_structure": "a calculated one from the Alexandria database"}, "ground_state": {"method": "r²SCAN+rVV10", "program": "dft", "energy_above_hull_meV_per_atom": 32, "magnetic_order": "none"}, "notes_on_the_results": {"notes": ["By Löwdin's projections, Sn's valence shell holds 1.54 s and 2.22 p electrons, of which the p orbital along the axis of Vzz holds 0.66 electrons, and the two across it 0.78 each on average. These counts move charge from anions to cations, so they compare only between sites with like neighbours, and to about 0.03 electron. In our tests an imbalance of under 0.2 electron followed the gradient poorly. In a few test crystals an s electron was worth about +3.6 mm/s of shift, and a p electron −0.4.", "The remaining notes are on the crystal's structure and ground state.", "Started from a learned potential's guess instead, DFT relaxes the crystal into another form, with space group C2/m and 35.72 Å³ per atom, which is 35 meV per atom lower.", "The crystal lies 32 meV per atom above another structure of this formula, one built by analogy with a form of CsBaAs, in space group Pnma.", "In r²SCAN+rVV10, a gap as narrow as this crystal's is often half the real one, or less."]}, "run_times": {"this_property": ["r²SCAN+rVV10 single point with electric field gradients (6 atoms, 200 k-points): 25 s on 4 vCPUs (Intel Xeon).", "r²SCAN+rVV10 single point (6 atoms, 200 k-points): 32 s on 4 vCPUs (Intel Xeon).", "Together these used 3.8 vCPU-minutes."]}}